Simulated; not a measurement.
{"material": "amorphous Ge₃₆S₆₄", "family": "selector and phase-change alloys", "design": {"base": "S", "second": "Ge", "second_percent": 36, "third": null, "third_percent": 0, "fourth": null, "fourth_percent": 0}, "nominal_atomic_percent": {"Ge": 36.0, "S": 64.0}, "method": "One cell of this glass, which learned potentials quenched from the melt and DFT then relaxed. One cell's values scatter about the glass's. The melts were cooled under a load, which was chosen to bring six trial glasses near their measured densities. So fast a quench leaves more disorder than a real glass has, and the composition may really crystallise or unmix. VASP then calculated the cells in r²SCAN+rVV10 at one k-point, without spin. A cell counts as relaxed if no force is over 0.15 eV/Å. A learned potential proposes how the ions follow a strain or a field, and directions in which it slides are pinned. That can leave one cell's modulus a fifth too high. The moduli are Voigt's averages, an upper bound. Neighbours are counted within 0.4 Å of the sum of their covalent radii but not across four-membered rings, and their means are over the atoms. The mean bond length averages each kind of bond's median. The formation energy is from the elements' crystals and molecules, whose runs had their own cutoff and k-meshes, with no correction. The electrons' responses are plain r²SCAN's. The spectrum is of independent electrons on a finer mesh, with the empty bands raised by HSE06's shift. Tauc's line is fitted where α is 100,000 to 400,000 per cm. The index is at 1550 nm, from that spectrum alone. The index leaves out the defects' absorption, below the Tauc gap or under 0.25 eV in r²SCAN. A nearly gapless cell's index can be a fifth from the others'.", "check_against_measurements": {"summary": "Against measurements on chalcogenide films and glasses, this method's mean error, and its root-mean-square error in a change, were: density 3% low and 4% (32 cases, and 1 with no value); Young's modulus 14% low and 20% (32 cases); index 7% high and 11% (18 cases); dielectric constant κ 4% high and 24% (8 cases, and 2 with no value); Tauc gap 22% low and 29% (27 cases). Over amorphous materials of all sorts, they were 1% high and 2% for 50 bond lengths, and 1% high and 13% for 53 coordination numbers. Between like materials the Tauc gap did no better than predicting no change. There were too few cases to judge dielectric constant κ. No formation energy or thermal conductivity was compared.", "properties": {"density": {"bar": "met", "least_change_taken_as_resolved": "10%"}, "Young's modulus": {"bar": "missed, with an error in a change of 20%, against a bar of 13% and 44% for predicting no change", "least_change_taken_as_resolved": "22%"}, "refractive index": {"bar": "missed, with an error in a change of 11%, against a bar of 3.5% and 22% for predicting no change", "least_change_taken_as_resolved": "13%"}, "mean bond length": {"bar": "missed, with an error in a change of 2.7% among films, against a bar of 2% and 22% for predicting no change", "least_change_taken_as_resolved": "4%"}, "mean coordination number": {"bar": "missed, with an error in a change of 13% (15% among films), against a bar of 10% and 69% for predicting no change", "least_change_taken_as_resolved": "17%"}}, "failed": {"Tauc gap, between like materials": "an error in a change of 29%, against a bar of 9% and 24% for predicting no change"}}, "atoms_in_the_cell": {"Ge": 36, "S": 64}, "density_g_per_cm3": 2.787, "youngs_modulus_gpa": 15.737, "mean_coordination": 2.7, "mean_bond_length_angstrom": 2.242, "formation_energy_ev_per_atom": -0.27, "bulk_modulus_gpa": 14.233, "shear_modulus_gpa": 5.98, "failures": [], "structure_from_the_learned_potential": {"cubic_cell_side_angstrom": 14.047, "positions_angstrom": {"Ge": [[3.902, 5.603, 8.538], [1.672, 10.72, 12.886], [4.614, 12.941, 4.619], [11.218, 2.81, 9.748], [7.797, 10.33, 2.166], [2.151, 11.572, 2.597], [12.228, 5.061, 12.279], [6.761, 13.041, 1.787], [11.883, 1.794, 6.617], [8.964, 13.788, 7.815], [0.217, 0.44, 1.439], [11.224, 9.767, 6.637], [4.671, 11.693, 7.782], [13.674, 6.349, 3.131], [1.805, 11.862, 6.004], [10.145, 10.089, 9.928], [8.782, 3.006, 6.457], [7.341, 7.248, 3.649], [10.286, 12.961, 11.499], [3.62, 11.973, 11.015], [8.264, 1.87, 0.392], [7.307, 4.367, 13.312], [7.034, 11.492, 10.517], [12.692, 12.906, 6.59], [7.214, 7.592, 0.191], [1.652, 3.154, 3.275], [4.696, 6.549, 11.94], [1.392, 5.64, 10.976], [6.669, 4.896, 6.28], [12.354, 7.077, 8.318], [10.908, 6.878, 4.022], [3.105, 5.63, 4.897], [0.427, 6.013, 6.327], [13.165, 8.365, 11.523], [13.519, 3.377, 0.873], [11.012, 13.834, 0.171]], "S": [[11.437, 0.076, 8.098], [2.227, 13.74, 1.96], [11.152, 8.155, 10.449], [3.148, 10.317, 6.924], [11.556, 4.026, 0.121], [10.08, 1.246, 1.557], [8.684, 12.306, 2.702], [0.618, 11.2, 4.202], [12.326, 5.139, 4.433], [13.43, 0.654, 5.491], [9.09, 5.898, 3.244], [12.275, 3.598, 7.795], [5.992, 6.874, 1.925], [1.971, 10.0, 0.968], [2.825, 13.826, 5.626], [2.145, 12.863, 12.453], [10.287, 2.092, 5.123], [5.051, 4.01, 7.537], [7.28, 3.596, 1.372], [6.004, 6.808, 5.417], [5.603, 12.215, 12.007], [6.076, 10.347, 8.884], [5.222, 4.465, 12.516], [8.439, 9.974, 11.351], [6.041, 11.069, 1.041], [4.044, 11.039, 3.627], [12.767, 12.884, 1.229], [0.401, 7.417, 9.864], [3.637, 13.154, 9.119], [8.712, 5.124, 7.153], [1.205, 7.292, 4.4], [8.884, 8.952, 0.802], [8.489, 6.208, 13.058], [11.578, 11.742, 10.181], [8.375, 13.422, 10.232], [12.21, 7.909, 2.502], [2.519, 6.626, 12.603], [11.425, 11.559, 5.322], [6.065, 12.53, 6.254], [10.786, 4.985, 10.633], [8.501, 2.729, 12.39], [5.533, 0.286, 3.16], [10.279, 7.866, 5.9], [0.029, 4.007, 11.616], [9.368, 10.107, 7.878], [1.361, 3.941, 5.465], [9.81, 12.1, 13.489], [2.452, 4.299, 9.584], [13.416, 2.181, 2.82], [2.791, 6.81, 6.963], [13.092, 9.182, 7.631], [0.854, 5.074, 1.671], [0.603, 1.839, 13.774], [12.853, 6.997, 13.216], [5.582, 8.371, 12.9], [7.016, 3.039, 5.099], [0.363, 12.144, 7.706], [11.482, 0.663, 12.192], [2.92, 9.851, 11.234], [7.589, 9.388, 4.161], [4.991, 7.082, 9.765], [8.689, 1.989, 8.436], [13.544, 10.368, 12.368], [6.871, 0.227, 14.01]]}}, "structure_relaxed_by_dft": {"cubic_cell_side_angstrom": 14.062, "positions_angstrom": {"Ge": [[3.887, 5.516, 8.542], [1.574, 10.585, 12.835], [4.598, 12.637, 4.702], [11.22, 2.726, 9.929], [7.844, 10.32, 2.073], [2.108, 11.464, 2.574], [12.314, 4.947, 12.415], [6.778, 13.013, 1.837], [12.069, 1.924, 6.766], [8.908, 13.964, 8.246], [0.35, 0.333, 1.473], [11.187, 9.845, 6.692], [4.417, 11.2, 7.817], [13.866, 7.412, 2.408], [1.651, 11.767, 5.96], [10.076, 10.169, 10.017], [8.974, 3.31, 6.581], [7.339, 7.251, 3.557], [10.512, 13.106, 11.513], [3.65, 11.838, 11.052], [8.381, 1.798, 0.517], [7.408, 4.351, 13.539], [6.865, 11.689, 9.855], [12.617, 12.962, 6.592], [7.25, 7.634, 0.078], [1.737, 3.217, 3.447], [4.763, 6.425, 12.005], [1.4, 5.617, 10.99], [6.597, 4.911, 6.226], [12.083, 6.92, 7.646], [10.917, 7.336, 3.735], [2.737, 5.9, 5.127], [13.643, 6.123, 5.573], [13.028, 8.247, 11.442], [13.901, 3.324, 0.875], [11.211, 13.773, 0.236]], "S": [[11.443, 0.148, 8.088], [2.356, 13.599, 1.943], [10.969, 8.181, 10.544], [2.838, 10.063, 6.715], [11.832, 3.894, 0.276], [10.201, 1.146, 1.64], [8.741, 12.269, 2.664], [0.475, 11.24, 4.11], [12.442, 5.671, 3.6], [13.438, 0.669, 5.508], [9.175, 6.058, 3.152], [12.605, 3.52, 8.15], [5.999, 6.956, 1.812], [1.705, 9.912, 0.99], [2.807, 13.656, 5.593], [2.074, 12.713, 12.456], [10.631, 2.683, 5.252], [4.927, 3.952, 7.338], [7.47, 3.543, 1.576], [5.897, 6.746, 5.216], [5.645, 12.217, 11.823], [5.473, 9.824, 9.108], [5.234, 4.505, 13.056], [8.289, 10.347, 11.237], [6.038, 11.074, 1.026], [3.993, 10.815, 3.555], [12.867, 12.815, 1.429], [0.302, 7.257, 9.886], [3.399, 12.798, 9.035], [8.529, 5.403, 7.247], [1.034, 7.63, 4.622], [8.911, 9.01, 0.641], [8.572, 6.167, 13.119], [11.635, 11.772, 10.129], [8.765, 14.042, 10.597], [11.927, 8.928, 2.688], [2.591, 6.579, 12.607], [11.366, 11.62, 5.319], [5.94, 12.077, 6.363], [10.847, 4.919, 10.789], [8.588, 2.732, 12.559], [5.582, 0.085, 3.36], [10.387, 7.849, 5.886], [0.142, 3.946, 11.779], [9.338, 10.174, 7.905], [0.873, 4.203, 5.493], [9.937, 12.161, 13.465], [2.495, 4.212, 9.678], [13.629, 2.088, 2.79], [2.748, 6.897, 7.254], [13.031, 9.094, 7.592], [1.298, 4.776, 1.671], [0.734, 1.631, 13.77], [12.812, 6.953, 13.24], [5.651, 8.351, 12.758], [7.258, 3.058, 5.169], [0.244, 12.096, 7.686], [11.918, 0.583, 12.365], [2.934, 9.702, 11.308], [7.69, 9.373, 4.087], [5.342, 6.582, 9.857], [8.949, 2.313, 8.569], [13.458, 10.222, 12.368], [6.89, 0.235, 0.045]]}}, "run_times": ["melt and quench on a learned NEP in LAMMPS, and an anneal on PET-MAD-S 1.6, 6 runs (100 atoms): 823 to 1,492 s each on 4 vCPUs (AMD EPYC).", "r²SCAN+rVV10 relaxation in VASP, 6 runs (100 atoms): 269 to 1,756 s each on 16 vCPUs (AMD EPYC).", "r²SCAN response to a field in VASP, 4 runs (100 atoms): 1,073 to 2,188 s each on 16 vCPUs (AMD EPYC).", "r²SCAN+rVV10 force constants in VASP, 4 runs (100 atoms): 443 to 595 s each on 16 vCPUs (AMD EPYC).", "r²SCAN+rVV10 elastic constants in VASP, 6 runs (100 atoms): 751 to 1,053 s each on 16 vCPUs (AMD EPYC).", "HSE06 levels in VASP, 4 runs (100 atoms): 135 to 181 s each on 16 vCPUs (AMD EPYC, Intel Xeon).", "r²SCAN optical spectrum in VASP, 4 runs (100 atoms): 428 to 821 s each on 16 vCPUs (AMD EPYC, Intel Xeon)."]}